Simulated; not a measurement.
{"formula": "CaLa2MgFe", "space_group": "P4/mmm", "property": "orbital make-up of the electronic states", "method": {"name": "r²SCAN, with Löwdin's projections of the states", "program": "our DFT code", "known_error": "In our tests on 61 crystals, our DFT code and VASP agreed within 0.05 eV on a centre and 1 point on a share nine times in ten, but another choice of orbitals often changes a share by 10 to 60% of itself, and typically moves a centre by 0.1 eV, or by 0.3 for an early metal's d and 0.7 for a metal's p."}, "notes": ["Our DFT code projects the states on free atoms' orbitals, made orthogonal by Löwdin's method, and our own script averages over energy, so counts and shares are approximate.", "A shell's centre is the mean energy of the middle 80% of its filled states, over all its element's atoms, and its marks are the means around their 10% and 90% points. Its count includes its share of the bonds, so a formally empty shell has one too.", "Energies are from the Fermi level, and states are counted down to −12 eV, or −17 for La 5d. A shell may have gaps between its marks, so its centre is a mean and needn't be a level. Weight in a distant band can pull a mark far out, and the centre too.", "Densities of states are of both spins, and are converged to about 5%, except beside narrow peaks and in dips. Those at the Fermi level are averaged over about 0.1 eV, so beside a steep edge they take in its tail.", "The rest of the states lies in shells that aren't named, such as most elements' outer s, or in no orbital, as between the atoms. Most metals' empty p shells aren't projected on, so their neighbours' counts and shares take in part of that weight.", "The empty d shell of Ca is projected on for the shares, and not for the counts.", "The d shells of Ca and La are wide enough to take in part of the neighbours' states, so their weight in the filled states and at the Fermi level can be too high.", "The f shell of La is empty in the free atom, so its count is mixed in from other states, and its weight in the filled states and at the Fermi level depends much on the projection.", "The remaining notes are on the crystal's structure and ground state.", "r²SCAN puts the magnetic metals Cr, Fe and Co too low in energy beside many of their compounds, so one that has been made can seem unstable, most of all where that element is among its competing phases.", "r²SCAN can give a metal moments that are too large, or that the real one lacks, and can choose the wrong order."], "caution": "The crystal's structure or ground state is in some doubt; see the notes after the results.", "structure": {"cell": {"a": 5.373, "c": 5.401}, "sites": [["Ca", "1a", 0, 0, 0], ["La", "2e", 0, 0.5, 0.5], ["Mg", "1c", 0.5, 0.5, 0], ["Fe", "1d", 0.5, 0.5, 0.5]], "relaxed_in": "r²SCAN", "starting_structure": "a calculated one from the Alexandria database"}, "values": {"filled_shells": {"La 5d": {"electrons_per_atom": 2.7, "centre_eV": -1.39, "lower_mark_eV": -2.8, "upper_mark_eV": -0.3}, "La 4f": {"electrons_per_atom": 0.2, "centre_eV": -1.02, "lower_mark_eV": -2.4, "upper_mark_eV": -0.2}, "Fe 3d": {"electrons_per_atom": 7.0, "centre_eV": -1.8, "lower_mark_eV": -2.6, "upper_mark_eV": -0.6}}, "states_at_the_fermi_level_per_eV_per_atom": 0.63, "mean_states_per_eV_per_atom_in_ranges_from_the_fermi_level": {"−1.5 to 0 eV": 1.07, "−0.3 to 0 eV": 0.7, "0 to 0.3 eV": 0.93, "0 to 1.5 eV": 1.15}, "shares_at_the_fermi_level_percent": {"La 5d": 45, "Fe 3d": 15, "Ca 3d": 13, "La 4f": 5, "the rest": 21}, "states_at_the_fermi_level_per_eV_per_atom_of_its_element": {"Ca 3d": 0.42, "La 5d": 0.71, "La 4f": 0.075, "Fe 3d": 0.47}}, "ground_state": {"method": "r²SCAN", "program": "our DFT code", "energy_above_hull_meV_per_atom": 224, "magnetic_order": "antiferromagnetic"}, "notes_on_the_results": {"notes": ["Within 1.5 eV of the Fermi level the density of states, per eV and atom and averaged over about 0.1 eV, is highest (1.65) at −0.85 eV. It stays above half of that from −1.88 to −0.43 eV, which reaches beyond those 1.5 eV. Within 1.5 eV of the Fermi level it is lowest (0.59) at −0.05 eV.", "The remaining notes are on the crystal's structure and ground state.", "Against the structure on which the magnetic orders were first compared, the lowest one's relaxation strains the crystal by up to 2.0%."]}, "run_times": {"this_property": ["Our DFT code, r²SCAN single point with density of states, 2 runs (10 atoms, 7×7×7 k-mesh, 12×12×12 k-mesh for the density of states, spin-polarised): 77 s to 1.8 min each on 16 vCPUs (Intel Xeon).", "Of these, the runs added for the analysis of the shells (methods run: r²SCAN) used 21 vCPU-minutes.", "Of these, the runs added for the analysis of the Fermi level (methods run: r²SCAN) used 29 vCPU-minutes.", "A calculation may also rest on runs that weren't added for it."]}}